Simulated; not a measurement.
{"formula": "Ba2Ag3Zn4Sn", "space_group": "P-4m2", "property": "optical response and colour of a metal", "method": {"name": "r²SCAN", "program": "dft", "known_error": "In our tests on 21 metals, its reflectance near 633 nm missed the measured one by 4 percentage points in the median, but by 19 to 28 in copper, TiN and AuAl₂, and in an earlier test by 38 in VN."}, "notes": ["The spectrum is that of independent particles, without local fields or spin–orbit coupling. The free electrons' damping isn't calculated, but taken as 0.1 eV. The transitions between bands are smeared by 0.1 eV, and their lifetimes, which would smooth peaks and dips, are left out.", "A reflectance is a flat surface's at normal incidence, and the colour is that of its mirror reflection in daylight. They and ε are means over polarisations. The film is free-standing and has that mean ε, and the sunlight is AM1.5G. The sphere is far smaller than the wavelength, and a value for a range is a mean over photon energy. The dip is the lowest clear local minimum from 390 to 750 nm, and its place is only rough.", "r²SCAN puts the filled d bands of Ag too high, so any transitions from them begin too low, in a true metal by some tenths of an eV.", "The lowest plasmon is taken as the first energy at which ε₁ rises through zero with an ε₂ under 2, or under 5 if that zero is sharp. The strongest peak of energy loss can lie far higher. Over 8 eV ε₁ often grazes zero, so the plasmon can be many eV wide, and another zero could have counted. Its energy hasn't been tested against measurement."], "values": {"unscreened_plasma_energy_of_free_electrons_eV": 3.55, "least_unscreened_plasma_energy_over_polarisations_eV": 2.52, "polarisation_of_plasmon_and_onset": "across c", "lowest_plasmon_eV": 9.61, "interband_onset_eV": null, "reflectance_percent": {"450 nm": 62, "550 nm": 68, "633 nm": 68, "650 nm": 68}, "permittivity_at_633_nm": {"ε1": -13, "ε2": 20}, "dip_in_reflectance": {"wavelength_nm": 740, "reflectance_percent": 64}, "interband_ε2": {"0.5 eV": 80, "0.75 eV": 59, "1 eV": 35, "1.25 eV": 32, "1.5 eV": 28, "2 eV": 19, "3 eV": 6.3, "5 eV": 4.5}, "plasmonic_quality_−ε1/ε2_at_633_nm": 0.65, "colour_CIELAB": {"L*": 86, "a*": -3, "b*": 5, "C*": 6}, "sunlight_absorbed_by_an_opaque_piece_percent": 33, "daylight_through_a_10_nm_film_percent": 26, "width_of_hyperbolic_range_eV": 0.0, "absorption_of_a_small_sphere_in_water_um2_per_um3": {"400 to 700 nm": 23, "700 to 1350 nm": 4.7}, "mean_interband_ε2_from_800_to_2500_nm": 43}, "structure": {"cell": {"a": 4.669, "c": 10.89}, "sites": [["Ba", "2g", 0, 0.5, 0.2549], ["Ag", "1a", 0, 0, 0], ["Ag", "2g", 0, 0.5, 0.6175], ["Zn", "1c", 0.5, 0.5, 0.5], ["Zn", "1d", 0, 0, 0.5], ["Zn", "2g", 0, 0.5, 0.8636], ["Sn", "1b", 0.5, 0.5, 0]], "relaxed_in": "r²SCAN", "starting_structure": "a calculated one from the Alexandria database"}, "ground_state": {"method": "r²SCAN", "program": "dft", "energy_above_hull_meV_per_atom": 87, "magnetic_order": "none"}, "notes_on_the_results": {"notes": ["The free electrons' plasma energy is 3.55 eV (4.0 across c and 2.5 along c). The plasmon is given for light polarised across c, where the crystal conducts best. With the transitions between bands, the lowest plasmon lies at 9.61 eV, where that polarisation's ε₁ rises through zero and ε₂, with the free electrons' part, is 1.2.", "For light polarised across c, the ε₂ of the transitions between bands is already over 1 at 0.3 eV, the lowest energy that is looked at, so no onset is given. A clear window, in which it stays under 1 just above the plasmon, is looked for only where the plasmon lies under 5 eV.", "The absorption of a small sphere of it in water has no strong, clear peak between 0.5 and 5 eV, but rises to 87 μm² per μm³ by 5 eV. The sphere's plasmon needs ε₁ near −3.5 and a small ε₂.", "From 0.3 eV, the lowest energy that is looked at, to 0.73 eV, ε₁ is negative for one polarisation and positive for another, and that is the widest of several such stretches. But to count as hyperbolic it has to be larger in size than ε₂ in both, and no such range is 0.05 eV wide. Within that stretch it comes nearest at 0.56 eV, where ε is −54 + 78i across c and 28 + 75i along c."]}, "run_times": {"this_property": ["r²SCAN single point with independent-particle optics (10 atoms, 256 k-points, 128-point k-mesh for the optics, 149 bands, k·p interpolation between the k-points): 1.9 min on 4 vCPUs (AMD EPYC)."]}}